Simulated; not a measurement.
{"formula": "RbRh5S8", "space_group": "C2/m", "property": "relaxed structure and formation energy", "method": {"name": "r²SCAN", "program": "dft", "known_error": "On compounds other than oxides and halides in our tests, it missed measured formation enthalpies by 0.06 eV per atom and volumes by 1.6% on average. Its competing phases and elements may have used any of our builds. Put on one zero, their energies agreed within 0.13 meV per atom in nine of ten, but about one magnetic run in fifty ended in another state."}, "notes": ["A learned potential took the relaxation's first steps, and DFT finished it. No distortion of lower symmetry was looked for, except any that an order of spins or orbitals brings, so the crystal may be unstable against one.", "The hull is built from a list of measured and predicted phases of these elements, in the same method. Most of those were relaxed by a learned potential and then loosely by DFT, which in a few left the potential's cell as it was.", "In our tests the cohesive energies of 22 transition metals missed by 0.4 eV per atom on average, and a compound carries its elements' errors in proportion.", "A label such as Rh1 counts that element's sites, in the structure's order.", "The formation energy is relative to bcc Rb, fcc Rh and orthorhombic S₈.", "Our list of phases has no other structure of this formula, so none was compared."], "caution": "Some of these results are doubtful; see the notes after them.", "structure": {"cell": {"a": 18.148, "b": 3.513, "c": 8.642, "beta": 106.42}, "sites": [["Rb", "2a", 0, 0, 0], ["Rh", "2d", 0, 0.5, 0.5], ["Rh", "4i", 0.1589, 0, 0.4688], ["Rh", "4i", 0.2023, 0, 0.8281], ["S", "4i", 0.0785, 0, 0.6334], ["S", "4i", 0.2622, 0, 0.3457], ["S", "4i", 0.3242, 0, 0.017], ["S", "4i", 0.4149, 0, 0.669]], "relaxed_in": "r²SCAN", "before_relaxation": {"source": "a calculated one from the Alexandria database", "space_group": "C2/m", "cell": {"a": 18.333, "b": 3.55, "c": 8.644, "beta": 106.63}, "sites": [["Rb", "2a", 0, 0, 0], ["Rh", "2d", 0, 0.5, 0.5], ["Rh", "4i", 0.1586, 0, 0.4668], ["Rh", "4i", 0.2017, 0, 0.8269], ["S", "4i", 0.0785, 0, 0.631], ["S", "4i", 0.263, 0, 0.3479], ["S", "4i", 0.3234, 0, 0.017], ["S", "4i", 0.4152, 0, 0.6701]]}}, "values": {"formation_energy_eV_per_atom": -0.705, "energy_above_hull_meV_per_atom": 0, "cohesive_energy_eV_per_atom": 4.39, "band_gap_eV": 0.68, "gap_is_direct": false, "least_direct_gap_eV": 0.98, "density_g_per_cm3": 5.38, "volume_Å3_per_atom": 18.87, "magnetic_order": "none", "dimensions_of_bonding": 3, "is_polar": false, "nearest_neighbours_Å": {"Rh–S": 2.31, "Rb–S": 3.34}, "neighbours": {"Rb": "10 S (4 at 3.34, 4 at 3.68 and 2 at 3.82 Å) and 2 Rb at 3.51 Å", "Rh1": "6 S (4 at 2.35 and 2 at 2.41 Å) [RhS₆ octahedron, angles 83 to 97°]", "Rh2 and Rh3": "6 S at 2.31 to 2.53 Å and 1 Rh at 2.98 Å [RhS₆ octahedron, angles 85 to 100°]", "S1": "4 Rh (1 at 2.31, 2 at 2.35 and 1 at 2.40 Å) and 1 Rb at 3.82 Å", "S2": "5 Rh (1 at 2.40, 2 at 2.51 and 2 at 2.53 Å)", "S3 and S4": "3 Rh at 2.32 to 2.41 Å and 2 Rb at 3.34 to 3.68 Å"}, "lowest_mixture_of_other_formulas": [{"formula": "RbRh3S5", "space_group": "C2/m", "share_of_atoms": 0.643, "formation_energy_eV_per_atom": -0.749, "structure_is_by_analogy": true}, {"formula": "Rh2S3", "space_group": "Pbcn", "share_of_atoms": 0.357, "formation_energy_eV_per_atom": -0.626, "structure_is_from": "the Materials Project"}], "energy_above_that_mixture_meV_per_atom": 0}, "notes_on_the_results": {"notes": ["With a gap as narrow as this crystal's, r²SCAN can put the wrong valley lowest, as it does in Ge.", "Through its 6 S, Rh1 shares edges with 6 Rh, and corners with 4 Rh (Rh–S–Rh 132°). Through its 6 S, Rh2 shares a face with 1 Rh, edges with 6 Rh, and corners with 4 Rh (Rh–S–Rh 129 to 132°). Through its 6 S, Rh3 shares a face with 1 Rh, edges with 4 Rh, and corners with 6 Rh (Rh–S–Rh 129 to 132°). That count leaves out Rb.", "The relaxed crystal is itself among the listed phases, one from Alexandria.", "No moments survive from a start with parallel spins.", "The band gap is indirect, from the zone-boundary point k = (1, 0, −0.5) to a point near k = (0.4, 0.4, 0.3). The least direct gap lies at a point near k = (1, 0.1, −0.5). Here k is in the reciprocal axes of the conventional cell.", "At its size, the gap in r²SCAN is typically 20 to 40% too narrow, by our tests, and can be under half the real one."]}, "run_times": {"relaxation_and_ground_state": ["The learned potential PET-MAD, first guess at the structure, which DFT may not use (14 atoms): 19 s on 4 vCPUs (AMD EPYC).", "r²SCAN single point, 2 runs (14 atoms): 4 s (40 k-points, spin-polarised) and 11 s (192 k-points) on 16 vCPUs.", "r²SCAN relaxation (14 atoms, 80 k-points, 6 steps): 41 s on 4 vCPUs (Intel Xeon Platinum 8259CL).", "r²SCAN single point with band energies, 2 runs (14 atoms, 96 k-points): 7 s (bands at 44 k-points) and 11 s (bands at 157 k-points) on 16 vCPUs (AMD EPYC).", "r²SCAN single point with band energies (14 atoms, 96 k-points, bands at 15 k-points): 21 s on 4 vCPUs (Intel Xeon).", "Together these used 14 vCPU-minutes."]}}